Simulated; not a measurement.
{"formula": "CuGeO3", "space_group": "C2/m", "property": "magnetic ground state among collinear orders", "method": {"name": "r²SCAN+rVV10", "program": "dft", "known_error": "On insulators without a U in our tests, it told rightly whether a magnet has a net moment or is an antiferromagnet in 124 of 135, missed measured ordered moments by 0.4 μB on average, and gave an order to 9 of 22 that really have none. Its competing phases and elements may have used any of our builds. Put on one zero, their energies agreed within 0.13 meV per atom in nine of ten, but about one magnetic run in fifty ended in another state."}, "notes": ["The moments are spins alone, and a site's is that within a sphere whose radius is about 0.4 of its atom's shortest bond.", "Without a U, the gap in r²SCAN+rVV10 of a compound with moments on an open d shell can be several times too narrow."], "caution": "Some of these results are doubtful; see the notes after them.", "structure": {"cell": {"a": 11.314, "b": 2.972, "c": 6.796, "beta": 101.64}, "sites": [["Cu", "4i", 0.1202, 0, 0.4231], ["Ge", "4i", 0.3878, 0, 0.173], ["O", "4i", 0.1487, 0, 0.9632], ["O", "4i", 0.3199, 0, 0.3864], ["O", "4i", 0.4543, 0, 0.7399]], "relaxed_in": "r²SCAN+rVV10", "starting_structure": "a calculated one from the Alexandria database"}, "values": {"magnetic_order": "antiferromagnetic", "kind_of_order_is_decided_in_this_method": true, "net_moment_μB_per_formula_unit": 0.0, "site_moments_μB": {"Cu": [0.68, -0.68]}, "list_of_orders": [{"order": "the ground state's order (spins opposed in all of the Cu–Cu pairs at 2.97 Å, all at 3.11 Å and 2/5 at 5.86 Å)", "energy_meV_per_magnetic_atom": -6.0}, {"order": "spins opposed in all of the Cu–Cu pairs at 2.97 Å, all at 3.11 Å and 3/5 at 5.86 Å", "energy_meV_per_magnetic_atom": -5.9}, {"order": "spins opposed in all of the Cu–Cu pairs at 2.97 Å, none at 3.11 Å and 3/5 at 5.86 Å", "energy_meV_per_magnetic_atom": -5.5}, {"order": "spins opposed in all of the Cu–Cu pairs at 2.97 Å, none at 3.11 Å and 2/5 at 5.86 Å", "energy_meV_per_magnetic_atom": -5.2}, {"order": "parallel spins", "energy_meV_per_magnetic_atom": 0}]}, "ground_state": {"method": "r²SCAN+rVV10", "program": "dft", "energy_above_hull_meV_per_atom": 93}, "notes_on_the_results": {"notes": ["By their coarse meshes of k-points, the list's energies can be several meV off.", "Another structure of this formula, a measured one (COD 1539510) in space group Pmma, lies 32 meV per atom below the crystal.", "Spins are opposed in all of the Cu–Cu pairs at 2.97 Å and in all at 3.10 Å. The spins form (1 1 −1) layers 1.1 to 1.6 Å apart, two up and two down.", "This is the lowest state found from 18 collinear starts. The list's distances and energies, per Cu, are from rougher runs with fewer k-points, on the structure relaxed from parallel spins. With the two compared states relaxed and with the full k-points, this state lies 6.8 meV per Cu below parallel spins. The list leaves out further states, from −3.1 up."]}}